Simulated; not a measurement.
{"formula": "CaRh3Ge7", "space_group": "R-3c", "property": "orbital make-up of the electronic states", "method": {"name": "r²SCAN, with Löwdin's projections of the states", "program": "our DFT code", "known_error": "In our tests on 61 crystals, our DFT code and VASP agreed within 0.05 eV on a centre and 1 point on a share nine times in ten, but another choice of orbitals often changes a share by 10 to 60% of itself, and typically moves a centre by 0.1 eV, or by 0.3 for an early metal's d and 0.7 for a metal's p."}, "notes": ["Our DFT code projects the states on free atoms' orbitals, made orthogonal by Löwdin's method, and our own script averages over energy, so counts and shares are approximate.", "A shell's centre is the mean energy of the middle 80% of its filled states, over all its element's atoms, and its marks are the means around their 10% and 90% points. Its count includes its share of the bonds, so a formally empty shell has one too.", "Energies are from the Fermi level, and states are counted down to −12 eV, or −17 for Ge 4s and Ge 4p. A shell may have gaps between its marks, so its centre is a mean and needn't be a level. Weight in a distant band can pull a mark far out, and the centre too.", "Densities of states are of both spins, and are converged to about 5%, except beside narrow peaks and in dips. Those at the Fermi level are averaged over about 0.1 eV, so beside a steep edge they take in its tail.", "The rest of the states lies in shells that aren't named, such as most elements' outer s, or in no orbital, as between the atoms. Most metals' empty p shells aren't projected on, so their neighbours' counts and shares take in part of that weight.", "The empty d shell of Ca is projected on for the shares, and not for the counts.", "The d shell of Ca is wide enough to take in part of the neighbours' states, so its weight at the Fermi level can be too high."], "structure": {"cell": {"a": 7.878, "c": 20.66}, "sites": [["Ca", "6b", 0, 0, 0], ["Rh", "18e", 0.3182, 0, 0.25], ["Ge", "6a", 0, 0, 0.25], ["Ge", "36f", 0.0139, 0.2087, 0.136]], "relaxed_in": "r²SCAN", "starting_structure": "a calculated one from the Alexandria database"}, "values": {"filled_shells": {"Rh 4d": {"electrons_per_atom": 8.4, "centre_eV": -2.91, "lower_mark_eV": -5.3, "upper_mark_eV": -1.4}, "Ge 4s": {"electrons_per_atom": 1.5, "centre_eV": -8.41, "lower_mark_eV": -11.8, "upper_mark_eV": -2.5}, "Ge 4p": {"electrons_per_atom": 2.6, "centre_eV": -3.78, "lower_mark_eV": -9.2, "upper_mark_eV": -0.8}}, "states_at_the_fermi_level_per_eV_per_atom": 0.25, "mean_states_per_eV_per_atom_in_ranges_from_the_fermi_level": {"−1.5 to 0 eV": 0.47, "−0.3 to 0 eV": 0.38, "0 to 0.3 eV": 0.17, "0 to 1.5 eV": 0.24}, "shares_at_the_fermi_level_percent": {"Ge 4p": 56, "Rh 4d": 22, "Ge 4s": 9, "Ca 3d": 7, "the rest": 6}, "states_at_the_fermi_level_per_eV_per_atom_of_its_element": {"Ca 3d": 0.19, "Rh 4d": 0.2, "Ge 4s": 0.036, "Ge 4p": 0.22}}, "ground_state": {"method": "r²SCAN", "program": "our DFT code", "energy_above_hull_meV_per_atom": 33, "magnetic_order": "none"}, "notes_on_the_results": {"notes": ["Within 1.5 eV of the Fermi level the density of states, per eV and atom and averaged over about 0.1 eV, is highest (0.67) at the lower end of that range. Within 1.5 eV of the Fermi level it is lowest (0.066) at +0.55 eV."]}, "run_times": {"this_property": ["Our DFT code, r²SCAN single point with density of states, 2 runs (22 atoms, 6×6×6 k-mesh, 10×10×10 k-mesh for the density of states): 32 to 66 s each on 16 vCPUs.", "Of these, the runs added for the analysis of the shells (methods run: r²SCAN) used 18 vCPU-minutes.", "Of these, the runs added for the analysis of the Fermi level (methods run: r²SCAN) used 8.5 vCPU-minutes.", "A calculation may also rest on runs that weren't added for it."]}}